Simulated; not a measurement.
{"formula": "WMoS4", "space_group": "P-6m2", "property": "point defect", "of": {"defect": "S vacancy", "site": ["S", "2g", 0, 0, 0.3751]}, "method": {"name": "DD-RSH-CAM supercell at one k-point, with the atoms held where r²SCAN+rVV10 left them after a search in PBEsol, and corrected for its size", "program": "VASP 6.6.1, with our DFT code for the band gap and the permittivities, and pydefect 0.10.1 for the correction", "known_error": "Seven anion vacancies' levels were 0.2 eV from measured ones on average."}, "caution": "Some of these results are doubtful; see the notes after them.", "values": {"host_band_gap_eV": 1.42, "stable_charges": [0, -1], "transition_levels": [{"charges": "0/-1", "above_valence_band_eV": 0.91, "below_conduction_band_eV": 0.52}]}, "structure": {"cell": {"a": 3.171, "c": 12.464}, "sites": [["W", "1a", 0, 0, 0], ["Mo", "1d", "1/3", "2/3", 0.5], ["S", "2g", 0, 0, 0.3751], ["S", "2h", "1/3", "2/3", 0.1253]], "relaxed_in": "r²SCAN+rVV10", "starting_structure": "a calculated one from the Alexandria database"}, "ground_state": {"method": "r²SCAN+rVV10", "program": "our DFT code", "energy_above_hull_meV_per_atom": 0, "magnetic_order": "none"}, "notes_on_the_results": {"notes": ["Charges from +2 to −2 were calculated, in a supercell of 54 atoms whose images lie 9.5 Å apart. There, at one mean-value k-point, away from Γ, VASP relaxed eleven defect structures with PBEsol, and then, with r²SCAN+rVV10, the best at each charge that the defect held. A relaxation stops, often at its first step in the second functional, once it is predicted to gain under 4 meV more in the first or 8 meV in the second, and that gain is counted. One that runs out of steps may have up to 50 meV left. The size correction (after Kumagai and Oba) uses a static permittivity of 5.6 to 14.1 by axis. Of three sites it is on the one that is lowest at a charge of +2, by 0.00 and 0.28 eV in PBEsol. Its other charges were started only there, and on another site its levels may differ. Of the four sites that S has, only three were calculated.", "VASP then ran DD-RSH-CAM on three of the defect's structures and on the perfect cell, with the atoms held. Those are the states that were stable in r²SCAN or might become so, and the hybrid hasn't tested any other charge. The valence-band top is the perfect cell's highest level, moved by r²SCAN's step from its k-point to the true top, and the gap of 1.4 eV is DD-RSH-CAM's by our DFT code. These values leave out spin–orbit coupling, which narrows the ground state's gap by 0.02 eV. DD-RSH-CAM's share of exact exchange falls from 100% at short range to 9% at long range, which is the inverse of the crystal's electronic permittivity, and is half way between at 0.3 Å. Where a band edge is made of d levels whose shell isn't full, DD-RSH-CAM's gap can be far too wide: by 1 to 3 eV in the monoxides from MnO to NiO (Liu et al., 2020, J. Phys.: Condens. Matter 32, 015502). In our tests it is 0.7 eV too wide in TiO₂, whose shell is empty, and in LiCoO₂, whose cobalt has no moment, it is 6.5 eV where HSE06 gives 4.2.", "As the Fermi level rises through the gap, the defect's charge goes from 0 to −1. (0/−1) lies 0.91 eV above the valence-band top and 0.52 eV below the conduction-band bottom. No positive state was found to be stable in the gap.", "Counting from the valence-band top, the study from r²SCAN+rVV10's energies, in HSE06's gap of 1.4 eV, has (0/−1) at 0.95 eV. That puts (0/−1) 0.42 eV below HSE06's conduction-band bottom.", "At a charge of 0, its 3 nearest Mo (at first 2.40 Å away) move by under 0.05 Å on average. At a charge of −1, with one unpaired electron and 84% of the atoms' spin on three Mo, its 3 nearest Mo (at first 2.40 Å away) move by under 0.05 Å on average.", "The remaining notes are on the crystal's structure and ground state.", "The crystal's relaxation began in space group P3m1 with 6 atoms in the primitive cell, and ended within 0.03 Å of the higher symmetry of space group P-6m2.", "At its size, the gap in r²SCAN+rVV10 is typically 20 to 40% too narrow, by our tests, and can be under half the real one."]}, "run_times": {"this_property": ["Our DFT code, r²SCAN DFPT permittivity and Born charges with their ground state (6 atoms, 225 k-points, 4,704-point non-uniform k-mesh for the field's response in a reduced basis): 8.3 min on 16 vCPUs (AMD EPYC).", "Our DFT code, RPA@r²SCAN dielectric matrix at one q-point with its ground state (6 atoms, 9 k-points, 974 empty bands, 150 eV screening cutoff): 15 s on 16 vCPUs (AMD EPYC).", "Our DFT code, DD-RSH-CAM single point, 2 runs (6 atoms, 225 k-points): 38 s each on 16 vCPUs (AMD EPYC).", "Our DFT code, DD-RSH-CAM's screened stand-in single point with band energies (6 atoms, 225 k-points, bands at 1 k-point): 62 s on 16 vCPUs (AMD EPYC).", "Our DFT code, r²SCAN single point, 2 runs (6 atoms): 5 s (98 k-points) and 8 s (432 k-points) on 4 vCPUs (AMD EPYC).", "Our DFT code, r²SCAN single point with band energies, 3 runs (6 atoms, 225 k-points): from 5 s (bands at 17 k-points) to 13 s (bands at 179 k-points) on 4 vCPUs (AMD EPYC), summing to 24 s.", "Our DFT code, HSE06 single point with band energies (6 atoms, 225 k-points, bands at 1 k-point): 37 s on 16 vCPUs (AMD EPYC).", "Our DFT code, HSE06 single point (6 atoms, 225 k-points): 27 s on 16 vCPUs (AMD EPYC).", "Our DFT code, r²SCAN DFPT Γ-point phonons, permittivity and Born charges with their ground state (6 atoms, 225 k-points, 4,704-point non-uniform k-mesh for the field's response in a reduced basis): 7.6 min on 16 vCPUs (AMD EPYC).", "pydefect, finite-size charge corrections, 13 runs: 2 to 3 s each on 4 vCPUs, summing to 34 s.", "Its runs, timed or not, include those on the perfect crystal, and the semilocal search for the defect's structures."]}}